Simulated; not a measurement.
{"material": "amorphous LaAlO₃", "defect": "W in place of Al", "method": "These results are calculated by density functional theory, in the hybrid HSE06 unless a key names another functional. The film is modelled by 6 periodic cells, with no surface, which were chosen from 8 for a low energy and a wide gap. First the learned potential PET-MAD-S 1.6 quenched them from the melt at about 60 K/ps, with springs to keep hot anions from pairing. r²SCAN then aged each by keeping whichever of over 100 local disturbances lowered it, and r²SCAN+rVV10 relaxed it to zero stress. Plain r²SCAN then relaxed its atoms once more. Each site is a random Al atom of a cell. The film only relaxes about the defect, and isn't melted or annealed with it, so an impurity that was there during growth may be bonded otherwise. Our plane-wave PAW DFT code relaxed each charge at fixed volume and spin, first in r²SCAN (500 eV) from distorted starts and from the neighbouring charges' structures, and then in HSE06 (450 eV) from the best of those, at the k-point (¼, ¼, ¼), with Γ too for the band edges. Spin–orbit coupling and zero-point motion are left out. Charged cells have Kumagai and Oba's correction, and vertical levels that of Gake et al., both in our own code, with the film's dielectric constants from perturbation theory in r²SCAN, at Γ in one to three of its cells.", "known_error": "In our tests, mostly on vacancies, H and main-group guests in oxides and nitrides, a site's thermodynamic level in HSE06 moved by 0.05 eV in VASP at the same structures (root mean square), by 0.2 in a cell four times as large, and by 0.2 with 60% more starts, which moved a mean of six sites by 0.1. Most hardly moved, and a few by 1 eV or more. Those starts moved HSE06's vertical levels by 0.4 eV, and formation energies in both HSE06 and r²SCAN by 0.2, apart from two sites in Si₃N₄. Where we compared them, HSE06's gaps of such cells lay from about 1.5 eV under measured ones (SiO₂ and AlN) to about 1 over (Nb₂O₅), so whether a level near an edge is in a real film's gap isn't settled.", "check_against_measurements": "In HSE06, eleven vertical levels in amorphous oxides were 0.9 eV from measured absorption, photoemission and detrapping energies (root mean square), which misses our bar of 0.6, though an absorption also has the attraction that these leave out. The error in a change was 1.2 eV, against 2.1 for predicting none. HSE06's thermodynamic levels in two silicate glasses failed against redox potentials in melts: under 80% of pairs were in order, and changes were worse than predicting none. A melt compensates each charge and these cells don't, and the errors follow the defect's charge, by about 1 eV for each unit.", "definitions": "A level is the Fermi level at which two relaxed charges are equal in energy, whatever barrier lies between them. A vertical level keeps the atoms of its first charge, and has no attraction between electron and hole. Each method's edges are its own highest filled and lowest empty levels of the same cell with nothing added. They can be tail states, and they and the film's own traps can lie on the miscoordinated atoms that a fast quench leaves. U is the level at which a charge gains an electron less that at which it loses one. It is given only at sites where every carrier is on or beside the defect, and the spin on the W changes in both steps with no bond between anions made or broken, so its mean needn't be the difference of the mean levels. A carrier counts as spread if under about half of it lies in a sphere of 15 atoms' volume. So small a cell can't hold a shallow, hydrogen-like state. A state with no unpaired electron is spin-restricted. Each method has its own state of each charge, which is the lowest that it found, except that one with a spread carrier has to be 0.7 eV lower to count, and one with a carrier trapped elsewhere 0.5 eV. Charges that weren't tried can be lower, as the film itself can trap further carriers. A bond is any contact within 0.45 Å of the covalent radii's sum that no third atom bridges at over 80°. Formation energies have the Fermi level at the method's own valence edge, and exchange atoms with bcc W and fcc Al. They leave out what the glass itself gained, where undoing the defect shows a gain. If the W held all the change, its formal valence would be the charge plus 3. An atom's spin or share is that in its Voronoi cell.", "charges_tried": ["+3", "+2", "+1", "0", "−1"], "site": "5 of 6", "place_angstrom": [2.89, 8.77, 4.11], "bonds_of_the_Al_that_was_there_in_r2scan": "O at 1.74, O at 1.74, O at 1.75, O at 1.77 Å", "the_host_cells_atoms_by_number_of_bonds_in_r2scan": {"Al": {"4": 17, "5": 4}, "La": {"5": 2, "6": 3, "7": 13, "8": 3}, "O": {"3": 23, "4": 38, "5": 2}}, "structure_before_relaxing_made_from_the_r2scan_host": {"lattice_angstrom": [[12.096, -0.073, 0.108], [-0.079, 11.02, -0.047], [0.104, -0.046, 11.244]], "positions_angstrom": {"Al1": [0.77, 8.32, 5.55], "Al2": [4.6, 5.72, 1.09], "Al3": [5.71, 1.34, 2.55], "Al4": [9.34, 0.6, 2.74], "Al5": [5.94, 9.63, 8.11], "Al6": [11.64, 0.06, 6.78], "Al7": [9.26, 5.46, 4.61], "Al8": [7.1, 4.08, 8.03], "Al9": [11.42, 5.72, 6.35], "Al10": [1.93, 6.3, 7.54], "Al11": [6.08, 7.78, 10.46], "Al12": [5.08, 6.49, 6.6], "Al13": [11.59, 6.5, 3.32], "Al14": [3.02, 8.82, 7.15], "Al15": [7.51, 5.33, 10.33], "Al16": [8.92, 10.6, 7.87], "Al17": [7.37, 9.77, 1.69], "Al18": [12.08, 1.27, 9.54], "Al19": [9.85, -0.16, 10.96], "Al20": [2.77, 9.16, 10.23], "La21": [2.31, 1.0, 4.18], "La22": [10.64, 4.57, 9.66], "La23": [2.7, 2.01, 0.45], "La24": [9.86, 9.1, 4.39], "La25": [9.48, 7.28, 0.85], "La26": [8.74, 2.22, 5.39], "La27": [1.43, 6.04, 11.43], "La28": [11.6, 3.18, 2.11], "La29": [7.63, 3.83, 2.19], "La30": [2.76, 5.39, 3.71], "La31": [8.23, 7.25, 7.61], "La32": [3.66, 0.78, 8.26], "La33": [4.22, 4.38, 9.4], "La34": [6.47, 6.92, 3.92], "La35": [6.75, 1.45, 10.27], "La36": [4.19, 9.48, 1.5], "La37": [0.3, 10.07, 1.31], "La38": [5.9, 10.49, 5.09], "La39": [1.32, 3.11, 7.17], "La40": [5.02, 3.24, 5.57], "La41": [11.62, 8.39, 9.1], "O42": [11.49, 2.68, 8.63], "O43": [7.3, 10.29, 7.16], "O44": [4.6, 9.65, 7.0], "O45": [2.32, 9.49, 5.63], "O46": [11.35, 8.01, 2.48], "O47": [9.45, 2.34, 2.91], "O48": [8.75, 7.04, 5.16], "O49": [3.62, 3.14, 7.52], "O50": [7.16, 2.69, 7.01], "O51": [4.24, 8.27, 10.6], "O52": [6.11, 10.66, 2.53], "O53": [11.71, 9.58, 5.78], "O54": [2.76, 3.28, 4.66], "O55": [4.47, 2.16, 10.04], "O56": [4.62, 8.75, 3.91], "O57": [11.27, 0.91, 11.1], "O58": [-0.23, -0.1, 8.42], "O59": [3.54, 6.91, 1.84], "O60": [8.41, 5.06, 8.61], "O61": [12.29, 3.92, 11.41], "O62": [4.32, 0.97, 5.65], "O63": [11.53, 6.98, 5.07], "O64": [2.51, 9.65, 8.6], "O65": [7.77, 4.57, 4.43], "O66": [1.98, 5.44, 9.04], "O67": [6.65, 3.78, 9.73], "O68": [1.1, 1.65, 2.17], "O69": [12.77, 1.2, 6.09], "O70": [11.29, 6.51, 10.73], "O71": [5.56, -0.17, 9.3], "O72": [1.31, 8.35, 10.8], "O73": [10.83, -0.25, 2.89], "O74": [5.66, 6.04, -0.34], "O75": [2.19, 9.79, 2.88], "O76": [5.73, 5.24, 2.34], "O77": [1.04, 5.3, 6.37], "O78": [2.63, 10.62, 0.06], "O79": [8.4, 11.07, 4.15], "O80": [8.85, 0.26, 9.56], "O81": [6.43, 9.0, 0.47], "O82": [10.46, 9.27, 11.1], "O83": [8.1, 8.48, 2.64], "O84": [10.34, 4.51, 5.63], "O85": [10.87, 6.28, 7.9], "O86": [10.03, 5.63, 3.01], "O87": [1.72, 1.71, 9.43], "O88": [9.61, 9.0, 7.96], "O89": [6.29, 7.61, 6.07], "O90": [1.84, 7.41, 4.37], "O91": [8.64, 4.79, 0.24], "O92": [3.54, 7.05, 7.26], "O93": [5.81, 5.16, 7.52], "O94": [4.0, 1.18, 2.36], "O95": [3.38, 4.54, 0.5], "O96": [6.25, 8.08, 8.74], "O97": [9.91, 0.51, 6.69], "O98": [7.94, 7.06, 10.34], "O99": [1.18, 7.84, 7.22], "O100": [4.66, 5.67, 5.09], "O101": [8.62, 0.02, 1.17], "O102": [6.44, 2.14, 1.2], "O103": [12.73, 5.33, 2.68], "O104": [6.43, 2.05, 4.0], "W105": [2.89, 8.77, 4.11]}}, "gap_in_hse06_ev": 5.19, "gap_in_r2scan_ev": 4.09, "levels": [{"charges": "+3/+2", "above_valence_edge_in_hse06_ev": 2.54, "below_conduction_edge_in_hse06_ev": 2.65, "above_valence_edge_in_r2scan_ev": 1.98}, {"charges": "+2/+1", "above_valence_edge_in_hse06_ev": 3.31, "below_conduction_edge_in_hse06_ev": 1.88, "above_valence_edge_in_r2scan_ev": 2.61}, {"charges": "+1/0", "above_valence_edge_in_hse06_ev": 3.78, "below_conduction_edge_in_hse06_ev": 1.41, "above_valence_edge_in_r2scan_ev": 2.91}, {"charges": "0/−1", "above_valence_edge_in_hse06_ev": 4.24, "below_conduction_edge_in_hse06_ev": 0.96, "above_valence_edge_in_r2scan_ev": 3.42}], "vertical_levels": [{"from_charge": "+3", "to_charge": "+2", "above_valence_edge_in_hse06_ev": 3.99, "below_conduction_edge_in_hse06_ev": 1.2}, {"from_charge": "+2", "to_charge": "+3", "above_valence_edge_in_hse06_ev": 1.15, "below_conduction_edge_in_hse06_ev": 4.04}, {"from_charge": "+2", "to_charge": "+1", "above_valence_edge_in_hse06_ev": 4.52, "below_conduction_edge_in_hse06_ev": 0.67}, {"from_charge": "+1", "to_charge": "+2", "above_valence_edge_in_hse06_ev": 2.01, "below_conduction_edge_in_hse06_ev": 3.18}, {"from_charge": "+1", "to_charge": "0", "above_valence_edge_in_hse06_ev": 5.28, "below_conduction_edge_in_hse06_ev": -0.08, "notes_on_hse06": ["Here it lies within the conduction band."]}, {"from_charge": "0", "to_charge": "+1", "above_valence_edge_in_hse06_ev": 2.58, "below_conduction_edge_in_hse06_ev": 2.61}, {"from_charge": "0", "to_charge": "−1", "above_valence_edge_in_hse06_ev": 5.32, "below_conduction_edge_in_hse06_ev": -0.13, "notes_on_hse06": ["Here it lies within the conduction band."]}, {"from_charge": "−1", "to_charge": "0", "above_valence_edge_in_hse06_ev": 3.17, "below_conduction_edge_in_hse06_ev": 2.03}], "u_by_charge_in_hse06_ev": {"+2": 0.77, "+1": 0.47, "0": 0.45}, "states_in_hse06": [{"charge": "+3", "unpaired_electrons": 0, "lowest_of_the_charges_tried_at_fermi_levels": "below 2.54 eV", "formation_energy_in_r2scan_ev": -1.8, "correction_included_in_hse06_ev": 1.39, "bonds_of_the_added_W": "O at 1.77, O at 1.77, O at 1.85, O at 1.85, O at 2.09 Å", "unpaired_electrons_tried_in_either_method": [0], "starts": {"HSE06": 1, "r²SCAN": 8}, "largest_force_ev_per_angstrom": 0.04, "relaxed_positions_of_atoms_that_moved_over_0.15_angstrom": {"Al1": [0.86, 8.33, 5.41], "Al5": [5.92, 9.75, 8.23], "Al9": [11.53, 5.74, 6.24], "Al12": [5.04, 6.38, 6.51], "Al14": [3.15, 8.84, 6.99], "Al17": [7.33, 9.74, 1.85], "Al20": [2.67, 9.05, 10.15], "La23": [2.45, 2.3, 0.5], "La24": [9.8, 9.19, 4.71], "La27": [1.17, 6.07, 11.46], "La30": [2.63, 4.97, 3.8], "La32": [3.47, 0.75, 8.61], "La34": [6.68, 6.79, 3.96], "La35": [6.83, 1.59, 10.22], "La36": [4.5, 10.41, 0.7], "La37": [0.19, 10.0, 1.1], "La40": [5.02, 3.12, 5.7], "O43": [7.29, 10.4, 7.29], "O44": [4.64, 9.81, 7.03], "O45": [2.55, 9.23, 5.27], "O46": [11.79, 7.73, 2.04], "O49": [3.64, 2.95, 7.66], "O51": [4.18, 8.36, 10.74], "O53": [11.89, 9.64, 5.7], "O54": [2.7, 3.1, 4.89], "O55": [4.39, 2.16, 10.31], "O56": [4.86, 8.62, 4.04], "O59": [3.67, 7.07, 2.24], "O62": [4.42, 0.91, 5.28], "O63": [11.61, 7.05, 4.95], "O64": [2.54, 9.5, 8.49], "O69": [12.98, 1.13, 6.23], "O70": [11.16, 6.48, 10.61], "O71": [5.52, -0.17, 9.57], "O72": [1.21, 8.3, 10.66], "O73": [10.81, -0.51, 2.92], "O75": [2.59, 9.69, 2.52], "O77": [1.17, 5.3, 6.21], "O78": [2.44, 10.71, -0.25], "O84": [10.51, 4.51, 5.49], "O85": [10.97, 6.19, 7.82], "O86": [10.03, 5.77, 2.94], "O87": [1.6, 1.84, 9.52], "O88": [9.63, 9.01, 7.75], "O90": [1.85, 7.27, 4.14], "O93": [5.67, 5.08, 7.51], "O94": [3.98, 1.38, 2.26], "O95": [3.26, 4.77, 0.71], "O99": [1.18, 7.83, 7.06], "O100": [4.59, 5.54, 5.02], "O102": [6.49, 1.99, 1.19], "O103": [12.71, 5.14, 2.75], "O104": [6.51, 2.21, 3.98], "W105": [3.2, 8.34, 3.49]}}, {"charge": "+2", "unpaired_electrons": 1, "carriers": "on or beside the defect", "lowest_of_the_charges_tried_at_fermi_levels": "above 2.54 eV and below 3.31 eV", "formation_energy_in_r2scan_ev": 0.18, "correction_included_in_hse06_ev": 0.72, "bonds_of_the_added_W": "O at 1.79, O at 1.85, O at 1.86, O at 2.03, O at 2.03 Å", "atoms_with_most_spin": [{"atom": "W105", "spin": 0.68}], "unpaired_electrons_tried_in_either_method": [1], "starts": {"HSE06": 1, "r²SCAN": 9}, "largest_force_ev_per_angstrom": 0.026, "relaxed_positions_of_atoms_that_moved_over_0.15_angstrom": {"Al2": [4.64, 5.95, 1.15], "La24": [9.77, 9.21, 4.67], "La27": [1.2, 6.09, 11.42], "La30": [2.81, 5.0, 3.48], "La34": [6.64, 6.87, 3.97], "La36": [4.28, 9.78, 1.23], "La37": [0.22, 9.97, 1.19], "La38": [5.98, 10.7, 5.13], "O45": [2.45, 9.25, 5.41], "O46": [11.76, 7.7, 2.08], "O56": [4.88, 8.76, 4.07], "O59": [3.74, 7.24, 2.12], "O70": [11.18, 6.51, 10.6], "O72": [1.26, 8.35, 10.65], "O73": [10.78, -0.47, 2.93], "O75": [2.28, 9.63, 2.75], "O76": [5.81, 5.36, 2.29], "O78": [2.56, 10.65, -0.07], "O88": [9.61, 9.03, 7.75], "O89": [6.33, 7.43, 6.12], "O90": [1.87, 7.12, 4.29], "O93": [5.67, 5.07, 7.52], "O95": [3.3, 4.84, 0.77], "O103": [12.74, 5.11, 2.73], "W105": [3.17, 8.34, 3.74]}}, {"charge": "+1", "unpaired_electrons": 2, "carriers": "on or beside the defect", "lowest_of_the_charges_tried_at_fermi_levels": "above 3.31 eV and below 3.78 eV", "formation_energy_in_r2scan_ev": 2.79, "correction_included_in_hse06_ev": 0.27, "bonds_of_the_added_W": "O at 1.88, O at 1.90, O at 1.90, O at 2.08, O at 2.17 Å", "atoms_with_most_spin": [{"atom": "W105", "spin": 1.39}, {"atom": "O75", "spin": 0.1, "from_the_added_atom_angstrom": 1.9, "bonds": "W at 1.88, La at 2.53, La at 2.55, La at 2.64 Å"}, {"atom": "O59", "spin": 0.1, "from_the_added_atom_angstrom": 2.2, "bonds": "Al at 1.81, W at 2.17, La at 2.67, La at 2.71 Å"}], "other_minima": [{"uncorrected_energy_over_this_in_hse06_ev": 0.14, "unpaired_electrons": 0}], "unpaired_electrons_tried_in_either_method": [0, 2], "starts": {"HSE06": 2, "r²SCAN": 12}, "largest_force_ev_per_angstrom": 0.05, "relaxed_positions_of_atoms_that_moved_over_0.15_angstrom": {"Al2": [4.62, 5.93, 1.15], "La27": [1.29, 6.03, 11.38], "La30": [2.78, 5.09, 3.55], "La36": [4.29, 9.68, 1.35], "O45": [2.34, 9.3, 5.51], "O56": [4.94, 8.78, 3.88], "O59": [3.73, 7.18, 2.1], "O77": [0.96, 5.24, 6.51], "O89": [6.29, 7.46, 6.11], "O90": [1.86, 7.09, 4.49], "O93": [5.67, 5.08, 7.53], "O95": [3.32, 4.78, 0.72], "W105": [3.09, 8.36, 3.81]}}, {"charge": "0", "unpaired_electrons": 1, "carriers": "on or beside the defect", "lowest_of_the_charges_tried_at_fermi_levels": "above 3.78 eV and below 4.24 eV", "formation_energy_in_r2scan_ev": 5.7, "bonds_of_the_added_W": "O at 1.82, O at 1.99, O at 2.05, O at 2.10, O at 2.14 Å", "atoms_with_most_spin": [{"atom": "W105", "spin": 0.67}, {"atom": "O59", "spin": 0.1, "from_the_added_atom_angstrom": 2.0, "bonds": "Al at 1.82, W at 1.99, La at 2.75, La at 3.04 Å"}], "other_minima": [{"uncorrected_energy_over_this_in_hse06_ev": 0.12, "unpaired_electrons": 3}], "unpaired_electrons_tried_in_either_method": [1, 3], "starts": {"HSE06": 2, "r²SCAN": 14}, "largest_force_ev_per_angstrom": 0.021, "relaxed_positions_of_atoms_that_moved_over_0.15_angstrom": {"Al1": [0.82, 8.38, 5.38], "Al7": [9.47, 5.5, 4.58], "Al12": [5.07, 6.33, 6.57], "Al13": [11.84, 6.66, 3.32], "Al14": [3.13, 8.8, 6.96], "La21": [2.3, 0.84, 4.18], "La23": [2.55, 2.16, 0.5], "La30": [2.59, 5.32, 4.03], "La32": [3.52, 0.72, 8.57], "La34": [6.67, 6.78, 4.0], "La36": [4.17, 9.89, 1.3], "La40": [4.96, 3.1, 5.67], "O45": [2.49, 9.27, 5.35], "O49": [3.6, 2.96, 7.63], "O53": [11.79, 9.65, 5.68], "O54": [2.68, 3.21, 4.82], "O55": [4.43, 2.18, 10.22], "O56": [5.01, 8.55, 4.11], "O59": [3.69, 7.01, 2.16], "O62": [4.33, 0.88, 5.37], "O64": [2.56, 9.48, 8.48], "O65": [7.99, 4.57, 4.38], "O75": [2.05, 9.7, 2.67], "O76": [5.89, 5.31, 2.27], "O78": [2.58, 10.72, -0.23], "O86": [10.23, 5.66, 2.99], "O89": [6.36, 7.39, 6.18], "O90": [1.38, 7.49, 3.89], "O93": [5.68, 5.04, 7.6], "O95": [3.35, 4.71, 0.58], "O99": [1.16, 7.84, 7.06], "O100": [4.73, 5.45, 5.08], "W105": [3.27, 8.34, 3.59]}}, {"charge": "−1", "unpaired_electrons": 0, "carriers": "on or beside the defect", "lowest_of_the_charges_tried_at_fermi_levels": "above 4.24 eV", "formation_energy_in_r2scan_ev": 9.12, "correction_included_in_hse06_ev": -0.07, "bonds_of_the_added_W": "O at 1.82, O at 2.10, O at 2.12, O at 2.12, O at 2.18 Å", "other_minima": [{"uncorrected_energy_over_this_in_hse06_ev": 0.2, "unpaired_electrons": 2}, {"uncorrected_energy_over_this_in_hse06_ev": 0.3, "unpaired_electrons": 4, "carriers": "some trapped elsewhere in the film"}], "unpaired_electrons_tried_in_either_method": [0, 2, 4], "starts": {"HSE06": 3, "r²SCAN": 14}, "largest_force_ev_per_angstrom": 0.032, "relaxed_positions_of_atoms_that_moved_over_0.15_angstrom": {"Al2": [4.62, 5.85, 1.18], "Al7": [9.46, 5.47, 4.58], "Al13": [11.85, 6.66, 3.36], "Al14": [3.07, 8.78, 7.0], "La21": [2.33, 0.74, 4.18], "La28": [11.64, 3.28, 2.23], "La30": [2.69, 5.43, 3.93], "La34": [6.66, 6.78, 4.02], "La36": [4.13, 9.7, 1.44], "La40": [4.92, 3.15, 5.67], "O45": [2.38, 9.37, 5.45], "O56": [5.05, 8.53, 4.13], "O59": [3.69, 7.09, 2.1], "O65": [7.98, 4.52, 4.37], "O75": [1.97, 9.69, 2.71], "O78": [2.58, 10.68, -0.11], "O86": [10.24, 5.64, 3.01], "O89": [6.4, 7.38, 6.22], "O90": [1.38, 7.49, 3.96], "O93": [5.7, 5.06, 7.64], "O95": [3.36, 4.73, 0.58], "O100": [4.76, 5.49, 5.12], "W105": [3.27, 8.43, 3.77]}}]}